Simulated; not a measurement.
{"material": "amorphous Hf₆₆Si₂₅Al₉ oxide", "nominal_atomic_percent": {"Al": 3.05, "Hf": 22.34, "O": 66.16, "Si": 8.46}, "how_its_cells_were_made": "The learned potential PET-MAD-S 1.6 cooled 6 melts of about 100 atoms (starting temperature 4100 to 4500 K) at 91 to 99 K/ps, with its pressure corrected to DFT's, to 45% of their starting temperature, and then to 300 K in a few ps. VASP, in r²SCAN+rVV10 without spin, then relaxed each glass's atoms and volume at 0 K. Springs kept the hot anions from pairing. So fast a quench leaves more disorder than a real glass has, and the composition may really crystallise or unmix.", "cell": "Number 6 of 6. One cell's values scatter about the glass's.", "atoms_in_the_cell": {"Al": 2, "Hf": 22, "O": 65, "Si": 9}, "structure": {"method": "A learned potential's quench, last relaxed in r²SCAN+rVV10 by our DFT code.", "cubic_cell_side_angstrom": 10.734, "positions_angstrom": {"Al": [[8.94, 0.75, 3.53], [9.63, 1.71, 9.01]], "Hf": [[5.74, 5.13, 6.57], [9.42, 5.28, 9.31], [3.79, 8.02, 3.33], [8.43, 8.41, 2.42], [0.97, 7.65, 4.55], [2.74, 9.35, 9.63], [5.95, 0.0, 2.72], [9.32, 9.02, 9.37], [0.44, 1.22, 1.61], [8.01, 2.68, 6.41], [1.19, 3.52, 9.72], [8.78, 7.08, 6.63], [6.89, 5.11, 1.27], [10.52, 10.6, 6.63], [4.04, 3.41, 0.35], [0.24, 4.5, 6.68], [3.29, 1.86, 4.74], [2.93, 9.62, 6.45], [2.71, 6.19, 8.42], [6.62, 2.92, 3.53], [0.66, 8.34, 1.33], [2.98, 1.69, 7.85]], "O": [[8.07, 1.91, 4.58], [4.48, 10.66, 5.3], [3.33, 7.31, 10.17], [9.64, 1.72, 7.08], [4.45, 10.73, 7.72], [1.53, 3.08, 7.67], [6.8, 3.95, 5.25], [7.34, 1.36, 2.33], [10.54, 6.46, 5.71], [4.19, 1.48, 1.24], [2.05, 0.82, 6.0], [10.06, 0.02, 8.85], [4.66, 9.74, 10.32], [6.6, 1.31, 6.7], [9.89, 10.57, 2.1], [2.9, 8.21, 7.93], [4.46, 6.97, 1.81], [5.71, 8.63, 3.87], [6.84, 6.68, 6.65], [4.07, 2.56, 6.43], [7.41, 9.56, 9.54], [1.92, 8.67, 2.9], [8.16, 7.86, 4.75], [5.51, 2.82, 9.95], [0.05, 1.89, 10.54], [0.67, 5.54, 8.52], [2.84, 2.22, 9.8], [6.53, 9.5, 6.3], [7.94, 1.93, 9.34], [7.52, 6.75, 2.06], [0.01, 4.84, 2.87], [5.07, 1.68, 3.72], [2.13, 5.44, 6.35], [8.9, 7.1, 8.8], [1.02, 9.11, 5.92], [4.05, 9.94, 2.43], [10.26, 7.88, 3.08], [5.56, 3.87, 2.06], [7.62, 10.06, 3.78], [9.92, 0.07, 4.85], [9.41, 8.95, 7.2], [6.81, 3.79, 7.85], [6.74, 9.49, 1.31], [1.32, 6.5, 1.29], [1.83, 3.68, 1.25], [2.17, 1.1, 2.88], [9.4, 8.35, 0.65], [0.85, 8.63, 10.04], [9.06, 5.07, 7.24], [6.0, 7.54, 10.44], [8.21, 4.13, 2.73], [7.71, 4.42, 10.25], [10.07, 3.45, 8.74], [3.19, 8.11, 5.21], [2.8, 4.74, 9.89], [2.32, 6.24, 3.83], [4.49, 5.41, 5.0], [2.0, 10.48, 0.76], [9.83, 3.8, 5.08], [10.06, 2.28, 2.91], [4.41, 5.54, 7.94], [5.13, 5.26, 0.1], [1.98, 10.62, 8.26], [2.49, 3.66, 4.44], [10.53, 4.77, 0.22]], "Si": [[0.84, 4.98, 1.49], [6.94, 3.16, 9.35], [4.64, 6.81, 0.23], [6.18, 9.17, 10.5], [9.67, 3.79, 3.46], [6.95, 8.91, 4.87], [5.58, 0.1, 6.54], [2.91, 5.16, 4.91], [3.15, 0.39, 1.77]]}}, "density": {"method": "The volume that VASP's r²SCAN+rVV10 gave after the learned potential's quench.", "known_error": "It was 4% from the measured density (root mean square) in 45 oxide glasses and dense films.", "g_per_cm3": 7.08}, "thermal_conductivity": {"method": "Calculated by the harmonic theory of Allen and Feldman, in r²SCAN+rVV10 without spin, by our plane-wave PAW DFT code. That relaxed the cell's atoms again at its volume, to 0.003 eV/Å, and found its force constants by perturbation theory, at 500 eV and Γ. They were interpolated to 4×4×4 wavevectors, with the long-ranged forces of the Born charges. A mode's diffusivity sums its couplings to the others by the heat flux, and we gave that sum's delta function a Gaussian's standard deviation of 1.3 meV, which is four spacings of the lower half of the modes. The modes have Bose–Einstein statistics, and the structure is frozen at every temperature. Anharmonicity, the long free paths of sound waves, any electrons' heat and a film's interfaces are left out.", "known_error": "It usually reads low, and it failed its check on films. For about 55 bulk oxide glasses at room temperature, it gave a median 0.8 of the measured value, and 0.65 to 1.1 for eight in ten. About a quarter of those were measured as diffusivities, which we multiplied by our own heat capacities. For 19 oxide and nitride films the median was 0.8 too, but that range was 0.5 to 1.6, and it predicted the changes between one laboratory's films no better than assuming none. In–Zn and In–Ga–Zn oxides read 0.45 to 0.75, and no oxide of Hf or Zr could be checked. Other temperatures are nearly unchecked, and the cold values can be much lower still, as Si₃N₄'s was at 100 K.", "cautions": ["Some of these results are doubtful; see the notes after them."], "at_300_k_w_per_m_k": 0.702, "along_x_y_and_z_at_300_k_w_per_m_k": [0.7, 0.728, 0.678], "by_temperature_w_per_m_k": {"100 K": 0.352, "150 K": 0.48, "200 K": 0.577, "250 K": 0.649, "300 K": 0.702, "400 K": 0.772, "500 K": 0.814, "600 K": 0.839}, "notes_on_the_results": {"cautions": ["In this cell, some interpolated modes away from Γ are imaginary, and are left out."]}}, "dielectric_response": {"method": "Perturbation theory in r²SCAN+rVV10 by our DFT code, on a shifted 2×2×2 mesh, with the ions' part from the harmonic modes at Γ. One soft mode can dominate that part in a cell.", "known_error": "These weren't themselves checked against measurements. In 356 oxide cells both constants were a median 2% above those of a method in VASP, whose static constant erred by about 25% against measured oxides. That one was 1.6 to 1.8 times too high for five of nine films with much La or Zr, and only 0.4 to 0.6 of the four highest measured constants, those of Nb₂O₅, SrTa₂O₆, LaLuO₃ and a bismuth borate.", "electronic_dielectric_constant": 3.63, "static_dielectric_constant": 13.7, "mean_born_charges_e": {"Al": 3.2, "Hf": 4.8, "O": -2.21, "Si": 3.5}}, "run_times": ["r²SCAN+rVV10 relaxation, perturbation theory with a field and Allen–Feldman sums in our DFT code (98 atoms): 688 s on 16 vCPUs (Intel Xeon)."]}